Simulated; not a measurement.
{"formula": "RbK3Cd2Sn2", "space_group": "Pm", "property": "band gap", "method": {"name": "HSE06, without phonons or spin–orbit coupling, but for the values that name the coupling", "program": "dft", "known_error": "In our tests on 27 semiconductors to which it gave under 1 eV, HSE06 missed the measured gap by 0.2 eV on average."}, "notes": ["HSE06's band edges were sought on its k-mesh, at points where the ground state's bands lie at or near their edges, and where its own levels pointed to a narrower gap. So a place that symmetry doesn't fix is usually taken from those bands, and is only rough.", "The change that spin–orbit coupling makes to the gap is from HSE06 made self-consistent with it.", "Coordinates of k are in the reciprocal axes of the conventional cell."], "structure": {"cell": {"a": 6.933, "b": 6.522, "c": 7.103, "beta": 104.15}, "sites": [["Rb", "1a", 0, 0, 0], ["K", "1a", 0.3454, 0, 0.6598], ["K", "1b", 0.0666, 0.5, 0.368], ["K", "1b", 0.7186, 0.5, 0.7049], ["Cd", "2c", 0.5357, 0.2501, 0.1828], ["Sn", "1a", 0.7879, 0, 0.451], ["Sn", "1b", 0.2774, 0.5, 0.9199]], "relaxed_in": "r²SCAN", "starting_structure": "a calculated one from the Open Quantum Materials Database"}, "values": {"band_gap_eV": 0.34, "gap_type": "indirect", "valence_top_at": "zone-boundary point k = (0.5, 0, −0.5)", "conduction_bottom_at": "Γ", "least_direct_gap_eV": 0.67, "least_direct_gap_at": "near k = (0.46, 0, −0.54)", "band_gap_with_spin_orbit_eV": 0.35, "least_direct_gap_with_spin_orbit_eV": 0.68}, "ground_state": {"method": "r²SCAN", "program": "dft", "energy_above_hull_meV_per_atom": 3, "band_gap_eV": 0.22, "band_gap_with_spin_orbit_eV": 0.22, "magnetic_order": "none"}, "run_times": {"this_property": ["HSE06 single point with band energies, 4 runs (8 atoms): from 15 s (18 k-points, bands at 2 k-points) to 54 s (48 k-points, bands at 10 k-points) on 16 vCPUs, summing to 2.4 min.", "HSE06+SOC single point with band energies (8 atoms, 18 k-points, bands at 2 k-points): 2.5 min on 16 vCPUs (Intel Xeon).", "Together these used 78 vCPU-minutes."]}}